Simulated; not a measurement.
{"formula": "La3Au3Bi4", "space_group": "I-43d", "property": "point defect", "of": {"defect": "Au vacancy"}, "method": {"name": "r²SCAN+rVV10 supercell at one k-point, searched from several starting structures in PBEsol, corrected for its size, and set against HSE06's band edges", "program": "VASP 6.6.1, with our DFT code for the band edges and the permittivity, and pydefect 0.10.1 for the correction"}, "notes": ["Charges from +1 to −1 were calculated, in a supercell of 60 atoms whose images lie 10.3 Å apart. There, at one mean-value k-point, away from Γ, VASP relaxed five defect structures with PBEsol, and then, with r²SCAN+rVV10, the best at each charge that the defect held. A relaxation stops, often at its first step in the second functional, once it is predicted to gain under 4 meV more in the first or 8 meV in the second, and that gain is counted. One that runs out of steps may have up to 50 meV left. The size correction (after Kumagai and Oba) uses a static permittivity of 34.", "The remaining notes are on the crystal's structure and ground state.", "The ground state's band edges weren't searched for again with spin–orbit coupling, so its gap with that may be too wide. The ground state's two gaps alone don't show whether spin–orbit coupling has inverted the bands.", "Without spin–orbit coupling, the gap in r²SCAN+rVV10 of a compound of Pb, Bi or Po can be far wider than the real one, as it is in PbTe and Bi₂Te₃.", "With spin–orbit coupling a gap in r²SCAN+rVV10 is usually too narrow, unless the bands are inverted, so it needn't be nearer the real one than the gap without."], "caution": "Some of these results are doubtful; see the notes after them.", "values": {"host_band_gap_eV": 0.77, "stable_charges": [0, -1], "transition_levels": [{"charges": "0/-1", "above_valence_band_eV": 0.01, "below_conduction_band_eV": 0.76, "kind": "shallow acceptor"}], "formation_energy_with_fermi_level_at_valence_band_top_eV": {"0": 0.66, "-1": 0.67}, "formation_energy_with_fermi_level_in_mid_gap_eV": 0.29, "growth_for_these_energies": {"favours_the_defect": "most", "chemical_potentials_from_elements_at_0_K_eV": {"Au": -0.54}, "in_equilibrium_with": ["elemental Bi", "solid LaBi from the Materials Project"]}, "opposite_growth": {"chemical_potentials_from_elements_at_0_K_eV": {"Au": -0.03}, "in_equilibrium_with": ["elemental Bi", "solid LaAu₆ (structure by analogy)"], "adds_to_formation_energy_eV": 0.51}}, "structure": {"cell": {"a": 10.334}, "sites": [["La", "12a", 0.375, 0, 0.25], ["Au", "12b", 0.875, 0, 0.25], ["Bi", "16c", 0.0874, 0.0874, 0.0874]], "relaxed_in": "r²SCAN+rVV10", "starting_structure": "a calculated one from the Materials Project"}, "ground_state": {"method": "r²SCAN+rVV10", "program": "our DFT code", "energy_above_hull_meV_per_atom": 0, "magnetic_order": "none"}, "notes_on_the_results": {"notes": ["Aligned by the mean electrostatic potential, HSE06's valence-band top lies 0.11 eV below r²SCAN+rVV10's, and its conduction-band bottom 0.09 eV above r²SCAN+rVV10's, whose gap is 0.58 eV with the supercell's settings. These values leave out spin–orbit coupling, which narrows the ground state's gap by 0.20 eV. Unless it is said below, a deep level stays put while those edges move, so its depth changes by that edge's shift.", "The level (0/−1) is shallow: no deeper state of its hole was found by a search that began in PBEsol, and a hydrogen-like model with a calculated band mass of 0.9 free-electron masses binds it by roughly 0.011 eV.", "At a charge of −1, its 4 nearest Bi (at first 2.91 Å away) move about 0.1 Å inwards, and its 4 nearest La (at first 3.16 Å away) move about 0.1 Å inwards.", "Much of the conduction-band bottom lies on La, whose 4f levels r²SCAN+rVV10 misplaces, so the defect's levels are less sure than usual.", "With the Fermi level less than 0.10 eV below the conduction-band bottom its energy is below zero, so it would form until it had pushed the Fermi level back."], "on_the_method": {"known_error": "This sort of defect wasn't checked systematically, but donors' levels deeper than 0.1 eV were 0.4 eV from measured ones on average, and anion vacancies' 0.6 eV; formation energies were 0.5 eV off for Schottky and Frenkel pairs, nearly all in halides, and a like calculation of neutral oxygen vacancies was 0.8 eV off."}}, "run_times": {"this_property": ["Our DFT code, r²SCAN single point, 2 runs (20 atoms): 20 s (3×3×3 k-mesh) and 44 s (5×5×5 k-mesh) on 4 vCPUs (AMD EPYC).", "Our DFT code, r²SCAN single point with band energies, 2 runs (20 atoms, 4×4×4 k-mesh): 18 s (bands at 20 k-points) and 32 s (bands at 28 k-points) on 16 vCPUs (AMD EPYC).", "Our DFT code, r²SCAN single point with band energies (20 atoms, 4×4×4 k-mesh, bands at 12 k-points): 56 s on 4 vCPUs (AMD EPYC).", "Our DFT code, HSE06 single point with band energies (20 atoms, 3×3×3 k-mesh, bands at 3 k-points): 4.8 min on 16 vCPUs (AMD EPYC).", "Our DFT code, r²SCAN single point with band energies (20 atoms, 32 k-points, bands at 4 k-points): 32 s on 4 vCPUs (AMD EPYC).", "Our DFT code, r²SCAN DFPT Γ-point phonons, permittivity and Born charges with their ground state (20 atoms, 5×5×5 k-mesh, further k-points of its own for the field's response): 5.3 min on 16 vCPUs (AMD EPYC).", "pydefect, finite-size charge corrections, 4 runs: 2 to 3 s each on 4 vCPUs (AMD EPYC), summing to 10 s.", "Its runs, timed or not, include those on the perfect crystal, and any on an element, but not those behind its hull of competing phases."]}}